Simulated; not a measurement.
{"formula": "BaCuSb", "space_group": "P-6m2", "property": "optical response and colour of a metal", "method": {"name": "r²SCAN+rVV10", "program": "dft", "known_error": "In our tests on 21 metals, its reflectance near 633 nm missed the measured one by 4 percentage points in the median, but by 19 to 28 in copper, TiN and AuAl₂, and in an earlier test by 38 in VN."}, "notes": ["The spectrum is that of independent particles, without local fields or spin–orbit coupling. The free electrons' damping isn't calculated, but taken as 0.1 eV. The transitions between bands are smeared by 0.1 eV, and their lifetimes, which would smooth peaks and dips, are left out.", "A reflectance is a flat surface's at normal incidence, and the colour is that of its mirror reflection in daylight. They and ε are means over polarisations. The film is free-standing and has that mean ε, and the sunlight is AM1.5G. The sphere is far smaller than the wavelength, and a value for a range is a mean over photon energy. The dip is the lowest clear local minimum from 390 to 750 nm, and its place is only rough.", "r²SCAN+rVV10 puts the filled d bands of Cu too high, so any transitions from them begin too low, in a true metal by some tenths of an eV."], "caution": "Some of these results are doubtful; see the notes after them.", "structure": {"cell": {"a": 4.542, "c": 4.814}, "sites": [["Ba", "1a", 0, 0, 0], ["Cu", "1d", "1/3", "2/3", 0.5], ["Sb", "1f", "2/3", "1/3", 0.5]], "relaxed_in": "r²SCAN+rVV10", "starting_structure": "a calculated one from the Alexandria database"}, "values": {"unscreened_plasma_energy_of_free_electrons_eV": null, "polarisation_of_plasmon_and_onset": "none, as they are those of the mean ε", "lowest_plasmon_eV": null, "interband_onset_eV": 1.36, "reflectance_percent": {"450 nm": 34, "550 nm": 43, "633 nm": 55, "650 nm": 55}, "permittivity_at_633_nm": {"ε1": 3.7, "ε2": 29}, "dip_in_reflectance": {"wavelength_nm": 430, "reflectance_percent": 33}, "interband_ε2": {"0.5 eV": 0.0, "0.75 eV": 0.0, "1 eV": 0.04, "1.25 eV": 0.34, "1.5 eV": 3.1, "2 eV": 24, "3 eV": 8.9, "5 eV": 6.6}, "colour_CIELAB": {"L*": 73, "a*": 6, "b*": 13, "C*": 14}, "sunlight_absorbed_by_an_opaque_piece_percent": 59, "daylight_through_a_10_nm_film_percent": 32, "width_of_hyperbolic_range_eV": 0.0, "absorption_of_a_small_sphere_in_water_um2_per_um3": {"400 to 700 nm": 14, "700 to 1350 nm": 0.51}, "mean_interband_ε2_from_800_to_2500_nm": 0.55}, "ground_state": {"method": "r²SCAN+rVV10", "program": "dft", "energy_above_hull_meV_per_atom": 10, "magnetic_order": "none"}, "notes_on_the_results": {"notes": ["In this method it is a semimetal, whose few free carriers depend on how the Fermi level is smeared. Their plasma energy comes out about 0.6 eV (0.7 across c and 0.4 along c), which is too rough to count as a value, and the plasmon gets none either.", "Up to 8 eV, the mean ε₂ of the transitions between bands has local peaks of 33 at 1.9 eV and 12 at 3.6 eV. It first reaches 1 at 1.36 eV.", "At 633 nm, by axis, ε is −0.22 + 37i across c and 11 + 12i along c. Depending on the polarisation, it reflects 63% across c and 40% along c, a contrast of 23 points.", "The absorption of a small sphere of it in water has no strong, clear peak between 0.5 and 5 eV, but rises to 63 μm² per μm³ by 5 eV. The sphere's plasmon needs ε₁ near −3.5 and a small ε₂.", "From 3.79 eV to 5.01 eV, ε₁ is negative for one polarisation and positive for another, and that is the widest of several such stretches. But to count as hyperbolic it has to be larger in size than ε₂ in both, and no such range is 0.05 eV wide. Within that stretch it comes nearest at 4.24 eV, where ε is −2.2 + 8.4i across c and 4.5 + 6.5i along c.", "The remaining notes are on the crystal's structure and ground state.", "The crystal lies 10 meV per atom above another structure of this formula, one from the Materials Project in space group P6_3/mmc.", "The ground state's bands, in r²SCAN+rVV10, touch or overlap only slightly, and that functional can close a real gap."]}, "run_times": {"this_property": ["r²SCAN+rVV10 single point with independent-particle optics (3 atoms, 900 k-points, 52 bands, k·p interpolation between the k-points): 34 s on 4 vCPUs (AMD EPYC)."]}}